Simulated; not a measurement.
{"formula": "KScGe2Cl8", "space_group": "P-1", "property": "Bader charges", "method": {"name": "r²SCAN+rVV10, with Bader's analysis of the density", "program": "our DFT code", "known_error": "In our tests on over 100 crystals, our DFT code's and VASP's mean charges of an element differed by 0.01 e in the median, and by about 0.3 e at most, in perchlorates, where our DFT code's match a calculation with all the electrons."}, "notes": ["Sites are numbered by element in the order of the structure's list, and are given only where an element's atoms differ by 0.05 e or more.", "A Bader charge is not an oxidation state: in a salt it's usually smaller, and in an alloy it also counts how the atoms share the space.", "Our own script averages the atoms' charges, and gives any maximum of the density on a bond between two like atoms of a non-metal or metalloid to those atoms.", "The remaining notes are on the crystal's structure and ground state.", "The gap of a halide in r²SCAN+rVV10 is typically 25 to 35% too narrow, by our tests."], "caution": "The crystal's structure or ground state is in some doubt; see the notes after the results.", "values": {"mean_charges_e": {"K": 0.87, "Sc": 2.01, "Ge": 1.19, "Cl": -0.66}, "charges_of_unlike_sites_e": {"Cl1": -0.66, "Cl2": -0.71, "Cl3": -0.61, "Cl4": -0.66}, "mean_basin_volumes_Å3": {"K": 21.2, "Sc": 9.7, "Ge": 20.6, "Cl": 30.8}}, "structure": {"cell": {"a": 5.882, "b": 7.012, "c": 8.001, "alpha": 91.07, "beta": 102.75, "gamma": 96.29}, "sites": [["K", "1a", 0, 0, 0], ["Sc", "1b", 0, 0, 0.5], ["Ge", "2i", 0.4732, 0.6164, 0.2611], ["Cl", "2i", 0.147, 0.7136, 0.379], ["Cl", "2i", 0.21, 0.2203, 0.3426], ["Cl", "2i", 0.2633, 0.6253, -0.0127], ["Cl", "2i", 0.3516, 0.0487, 0.7526]], "relaxed_in": "r²SCAN+rVV10", "starting_structure": "a calculated one from the Alexandria database"}, "ground_state": {"method": "r²SCAN+rVV10", "program": "our DFT code", "energy_above_hull_meV_per_atom": 48, "magnetic_order": "none"}, "notes_on_the_results": {"notes": ["The remaining notes are on the crystal's structure and ground state.", "The crystal's relaxation moved far from the starting structure."]}, "run_times": {"this_property": ["Our DFT code, r²SCAN+rVV10 single point with Bader charges (12 atoms, 144 k-points): 32 s on 16 vCPUs (Intel Xeon)."]}}